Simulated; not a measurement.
{"formula": "CsSeCN", "space_group": "Pnma", "property": "orbital make-up of the electronic states", "method": {"name": "r²SCAN+rVV10, with Löwdin's projections of the states", "program": "our DFT code", "known_error": "In our tests on 61 crystals, our DFT code and VASP agreed within 0.05 eV on a centre and 1 point on a share nine times in ten, but another choice of orbitals often changes a share by 10 to 60% of itself, and typically moves a centre by 0.1 eV, or by 0.3 for an early metal's d and 0.7 for a metal's p."}, "notes": ["Our DFT code projects the states on free atoms' orbitals, made orthogonal by Löwdin's method, and our own script averages over energy, so counts and shares are approximate.", "A shell's centre is the mean energy of the middle 80% of its filled states, over all its element's atoms, and its marks are the means around their 10% and 90% points. Its count includes its share of the bonds, so a formally empty shell has one too.", "What a shell has below the lowest energy that is counted, as in the 2s bands of N, O and F, is left out, so its count can be short.", "Energies are from the valence-band top, and states are counted down to −12 eV, or −17 for Cs 5p. A shell may have gaps between its marks, so its centre is a mean and needn't be a level. Weight in a distant band can pull a mark far out, and the centre too.", "The shares of the highest filled and the lowest empty state are means over any states that are degenerate with them. Those within 0.3 eV can differ, since a flatter band nearby can outweigh that state.", "The rest of the states lies in shells that aren't named, such as most elements' outer s, or in no orbital, as between the atoms. Most metals' empty p shells aren't projected on, so their neighbours' counts and shares take in part of that weight.", "The empty d shell of Cs isn't projected on, so the other atoms' shares take in part of that weight.", "These states are calculated without spin–orbit coupling, which would split Cs 5p and Se 4p.", "The remaining notes are on the crystal's structure and ground state.", "The gap in r²SCAN+rVV10 is typically 20 to 30% too narrow, by our tests."], "structure": {"cell": {"a": 8.086, "b": 6.3, "c": 8.483}, "sites": [["Cs", "4c", 0.1803, 0.25, 0.1147], ["C", "4c", 0.1828, 0.25, 0.5564], ["N", "4c", 0.2968, 0.25, 0.4703], ["Se", "4c", 0.0156, 0.25, 0.6939]], "relaxed_in": "r²SCAN+rVV10", "starting_structure": "a calculated one from the Open Quantum Materials Database"}, "values": {"filled_shells": {"Cs 5p": {"electrons_per_atom": 6.0, "centre_eV": -7.27, "lower_mark_eV": -7.5, "upper_mark_eV": -6.3}, "C 2p": {"electrons_per_atom": 2.2, "centre_eV": -3.85, "lower_mark_eV": -5.5, "upper_mark_eV": -3.5}, "N 2p": {"electrons_per_atom": 3.7, "centre_eV": -3.33, "lower_mark_eV": -5.2, "upper_mark_eV": -0.5}, "Se 4p": {"electrons_per_atom": 4.4, "centre_eV": -1.45, "lower_mark_eV": -5.8, "upper_mark_eV": -0.2}}, "shares_within_0.3_eV_of_the_valence_band_top_percent": {"Se 4p": 80, "N 2p": 18, "the rest": 2}, "shares_within_0.3_eV_of_the_conduction_band_bottom_percent": {"C 2p": 34, "N 2p": 24, "Se 4p": 7, "the rest": 35}, "shares_of_the_highest_filled_state_percent": {"Se 4p": 81, "N 2p": 17, "the rest": 2}, "shares_of_the_lowest_empty_state_percent": {"C 2p": 35, "N 2p": 24, "Se 4p": 7, "the rest": 34}}, "ground_state": {"method": "r²SCAN+rVV10", "program": "our DFT code", "energy_above_hull_meV_per_atom": 125, "magnetic_order": "none"}, "notes_on_the_results": {"notes": ["The highest energy at which Cs 5p holds most of the states is −7.01 eV, and the next band begins 0.75 eV above that."]}, "run_times": {"this_property": ["Our DFT code, r²SCAN+rVV10 single point with density of states (16 atoms, 36 k-points, 441-point k-mesh for the density of states): 29 s on 16 vCPUs (AMD EPYC)."]}}